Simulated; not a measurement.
{"formula": "Sr2Ta5O9", "space_group": "P4/mmm", "property": "plasma frequency and Fermi velocity", "method": {"name": "r²SCAN", "program": "The DFT code and BoltzTraP2 26.3.1", "known_error": "In our tests on 28 metals, its plasma frequencies missed the measured ones by 13% in the median and were mostly too high, most of all in the magnets Fe and FeSn, at 1.7 and 2.6 times the measured."}, "notes": ["BoltzTraP2 interpolated the bands from 105 irreducible k-points. The sums over the Fermi surface are at 300 K, without spin–orbit coupling. The plasma frequency is Drude's, unscreened. All electrons are taken to have one mean free path λ, which isn't calculated. Correlations that make electrons heavier are left out."], "structure": {"cell": {"a": 4.143, "c": 12.004}, "sites": [["Sr", "2g", 0, 0, 0.1714], ["Ta", "1c", 0.5, 0.5, 0], ["Ta", "2e", 0, 0.5, 0.5], ["Ta", "2h", 0.5, 0.5, 0.3366], ["O", "1b", 0, 0, 0.5], ["O", "2f", 0, 0.5, 0], ["O", "2h", 0.5, 0.5, 0.1617], ["O", "4i", 0, 0.5, 0.321]], "relaxed_in": "r²SCAN", "starting_structure": "a calculated one from the Open Quantum Materials Database"}, "values": {"plasma_frequency_eV": 3.18, "rms_fermi_velocity_1e5_m_per_s": 6.19, "resistivity_times_mean_free_path_1e-16_ohm_m2": 30.7, "lowest_plasma_frequency_eV": 1.12, "highest_plasma_frequency_eV": 3.81, "resistivity_times_mean_free_path_along_best_axis_1e-16_ohm_m2": 21.5, "resistivity_times_mean_free_path_along_worst_axis_1e-16_ohm_m2": 212}, "ground_state": {"method": "r²SCAN", "program": "dft", "energy_above_hull_meV_per_atom": 48, "magnetic_order": "none"}, "notes_on_the_results": {"notes": ["The plasma frequency is 3.81 eV in the ab plane and 1.12 along c, with a root mean square of 3.18. On their own k-mesh, these sums have 0.13 states per eV and atom at the Fermi level.", "The resistivity times λ is 21.5 × 10⁻¹⁶ Ω m² in the ab plane and 212 along c, with a harmonic mean of 30.7."]}, "run_times": {"this_property": ["r²SCAN single point with band energies, 3 runs (16 atoms, 256 k-points): from 8 s (bands at 50 k-points) to 23 s (bands at 320 k-points) on 16 vCPUs (AMD EPYC), summing to 41 s.", "BoltzTraP2, band interpolation and Boltzmann transport, 2 runs (16 atoms, 5 bands): 5 s (50 irreducible k-points) and 5 s (105 irreducible k-points) on 4 vCPUs (AMD EPYC).", "Together these used 12 vCPU-minutes."]}}